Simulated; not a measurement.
{"subject": "Diffusion of Ga as an interstitial, or on a site beside an interstitial Si atom, at charge +1, along the Σ3 (111)[1-10] symmetric tilt boundary of Si (diamond)", "series": ["Interstitials diffusing along the Σ3 (111)[1-10] symmetric tilt boundary of Si (diamond), in which the moving element or its charge changes", "Diffusion of Ga as an interstitial, or on a site beside an interstitial Si atom, at charge +1, along grain boundaries of Si (diamond), in which the boundary changes"], "method": "Plane-wave PAW r²SCAN, at a cutoff of 360 eV, with no spin–orbit coupling, zero-point energy, tunnelling or entropy. The periodic cell has 180 sites and one defect, 11.5 Å from its images. Its size is fixed, as are the atoms at its second boundary, 15.7 Å away. The perfect crystal's cell has 216 sites, and meshes that are about as dense. A learned potential proposed the defect's forms and the hops between them, some of several atoms at once, within about 4.5 Å of the boundary. An optimiser of ours then relaxed on r²SCAN's forces the forms that might be lowest, and the forms and saddles of the lowest routes, aiming at 0.03 eV/Å, on 4 k-points and with a Gaussian smearing of 0.01 eV. Those runs had no spin. Hops in which atoms pass from site to site in a ring round the cell were left out. Each relaxed hop was traced from end to end, in steps that move no atom by more than about 0.7 Å, so a short one may have no points but its ends and its top. No frequencies were calculated. Each energy is a single point on 4 k-points, with a search for lower electronic states, extrapolated from a smearing of 0.01 eV. In the hybrids that search is the program's lighter one. The other methods are such single points on r²SCAN's deciding structures, on 4 k-points, scaled to their own volume of Si: HSE06 (300 eV, lengths × 0.999), DD-PBE0 (300 eV, lengths × 1.0024) and PBEsol (300 eV, lengths × 0.9978). Lengths, charges and moments are r²SCAN's. DD-PBE0 is a dielectric-dependent hybrid, whose share of exact exchange, 0.085, is one over r²SCAN's electronic permittivity of the host. The cell's charge is fixed, on a uniform background, with no correction for its images. Levels are means over the k-points, counted from the perfect crystal's valence edge. One with little share near the defect is the host's. The cell's charge bends the bands, and so shifts them by tenths of an eV or more. A route is a chain of hops that carries Ga on without end, at least partly along the named direction, and its migration barrier is its highest point over that defect's lowest form. A guest and its vacancy or extra atom travel together, within about half the cell's width, so routes on which they part are left out. Each migration barrier counts from the lowest state in its own cell, so where the boundary binds the mover it can have a higher one than the crystal and still carry more.", "known_errors": "In random cases with a gap, a second search, twice as hard and on another potential, changed the easiest direction's value by 0.14 eV on average (10% of the mean value), and by over 0.1 eV in 2 of 12, and the other direction's by 0.05 eV on average (3% of the mean value), and by over 0.1 eV in 1 of 10. In tests, mostly of metals' grain boundaries, a new search in a cell of about twice the area changed the easiest direction's value by 0.15 eV on average (8% of the mean value), and by over 0.1 eV in 7 of 12, and the other direction's by 0.13 eV on average (6% of the mean value), and by over 0.1 eV in 3 of 11. One ordered boundary or interface at 0 K isn't a real one, which is more disordered and has many routes.", "lab_check": "Too few measurements could be compared to pass or fail our migration barriers in semiconductors. The mean error of r²SCAN was 1.39 eV for 5 activation energies of guests in polycrystalline Si, two of them of one guest (51% of their size, with 4 of ours too low). A dopant's measured one includes the cost of forming the defect that carries it, which a migration barrier doesn't. Counted instead from the dopant on its site, as we did only afterwards, As's two values are 30 and 33% too low.", "clean_boundary": {"method": "r²SCAN", "crystal": "diamond", "sigma": 3, "disorientation_deg": 60.0, "energy_J_m2": 0.018, "excess_volume_A": 0.02, "roomiest_hole_radius_A": 2.52, "roomiest_hole_radius_in_the_bulk_A": 2.36, "repeat_in_coincidence_cells": 1, "found_by": "A search of 1,403 trials on interatomic potentials, ranked by the learned PET-MAD, varied the grains' slide, the boundary's number of atoms and its repeat, at the crystal's composition. r²SCAN relaxed the lowest candidates, and this is the lowest of those that ended soundly, or the simplest that ties with it."}, "gap_of_the_perfect_crystal_eV": {"r²SCAN": 0.77, "HSE06": 1.13, "DD-PBE0": 0.99, "PBEsol": 0.47}, "in_the_perfect_crystal": [{"defect": "Ga as an interstitial, or on a site beside an interstitial Si atom", "searched": {"PET-MAD": {"starts": 78, "forms": 3, "paths": 44}, "r²SCAN": {"forms": 3, "paths": 1, "further_tops_looked_at": 6}}, "forms": [{"form": "A", "Ga": {"neighbours_A": {"Si": [2.48, 2.48, 2.48, 2.48, 2.78, 2.78, 2.78, 2.78, 2.78, 2.78]}, "next_atom_beyond_those_A": 4.54, "Voronoi_volume_A3": 16.0, "from_the_nearest_Si_site_A": 2.36, "Bader_charge_e": 0.29}, "levels": {"r²SCAN": {"highest_filled": {"eV": -0.14, "share_near_the_defect": 0.23}, "lowest_empty": {"eV": 0.93, "share_near_the_defect": 0.09}}, "HSE06": {"highest_filled": {"eV": -0.06, "share_near_the_defect": 0.35}, "lowest_empty": {"eV": 1.29, "share_near_the_defect": 0.1}}}, "over_the_lowest_form_eV": {"r²SCAN": 0.0}}], "main_hops": [{"hop": 1, "between_forms": ["A", "A"], "atoms_that_move_A": [["Ga", 2.36]], "Ga_at_the_top": {"neighbours_A": {"Si": [2.44, 2.44, 2.44, 2.45, 2.45, 2.45]}, "next_atom_beyond_those_A": 3.46, "Voronoi_volume_A3": 17.0, "Bader_charge_e": 0.17}, "levels": {"r²SCAN": {"highest_filled": {"eV": 0.17, "share_near_the_defect": 0.49}, "lowest_empty": {"eV": 0.56, "share_near_the_defect": 0.51}}, "HSE06": {"highest_filled": {"eV": 0.32, "share_near_the_defect": 0.51}, "lowest_empty": {"eV": 0.93, "share_near_the_defect": 0.51}}}, "top_over_its_two_ends_eV": {"r²SCAN": [1.32, 1.32]}, "top_over_the_lowest_form_eV": {"r²SCAN": 1.32}}], "lowest_route_in_any_direction": {"hops_in_a_repeat": 2, "repeat_A": 3.85, "highest_hop": 1, "migration_barrier_eV": {"r²SCAN": 1.32, "HSE06": 1.38, "DD-PBE0": 1.31, "PBEsol": 1.25}}}], "at_the_boundary": [{"defect": "Ga as an interstitial, or on a site beside an interstitial Si atom", "searched": {"PET-MAD": {"starts": 108, "forms": 14, "paths": 172}, "r²SCAN": {"forms": 13, "paths": 2, "further_tops_looked_at": 2}}, "forms": [{"form": "A", "Ga": {"height_A": 0.0, "neighbours_A": {"Si": [2.59, 2.6, 2.6, 2.6, 2.6, 2.6, 3.0, 3.0, 3.0, 3.0, 3.0, 3.0]}, "next_atom_beyond_those_A": 4.61, "Voronoi_volume_A3": 16.3, "from_the_nearest_Si_site_A": 2.52, "Bader_charge_e": 0.38}, "levels": {"r²SCAN": {"highest_filled": {"eV": -0.19, "share_near_the_defect": 0.01}, "lowest_empty": {"eV": 0.89, "share_near_the_defect": 0.23}}, "HSE06": {"highest_filled": {"eV": -0.18, "share_near_the_defect": 0.02}, "lowest_empty": {"eV": 1.24, "share_near_the_defect": 0.24}}}, "over_the_lowest_form_eV": {"r²SCAN": 0.0}}, {"form": "B", "Ga": {"height_A": 1.3, "neighbours_A": {"Si": [2.31, 2.34, 2.53, 2.53, 2.6]}, "next_atom_beyond_those_A": 3.65, "Voronoi_volume_A3": 20.7, "from_the_nearest_Si_site_A": 0.33, "Bader_charge_e": 0.02}, "Si_atom_farthest_off_a_site": {"height_A": 0.42, "neighbours_A": {"Ga": [2.34], "Si": [2.5, 2.6, 2.6, 2.61, 2.61]}, "next_atom_beyond_those_A": 2.93, "Voronoi_volume_A3": 16.3, "from_the_nearest_Si_site_A": 2.01}, "Ga_to_that_A": 2.34, "host_atoms_well_off_their_sites": 1, "levels": {"r²SCAN": {"highest_filled": {"eV": -0.18, "share_near_the_defect": 0.01}, "lowest_empty": {"eV": 0.82, "share_near_the_defect": 0.34}}}, "over_the_lowest_form_eV": {"r²SCAN": 0.73}}], "main_hops": [{"hop": 1, "between_forms": ["A", "B"], "atoms_that_move_A": [["Ga", 2.46], ["Si", 1.99]], "Ga_at_the_top": {"height_A": 0.69, "neighbours_A": {"Si": [2.39, 2.47, 2.6, 2.67, 2.72, 2.8]}, "next_atom_beyond_those_A": 3.07, "Voronoi_volume_A3": 18.5, "Bader_charge_e": 0.25}, "levels": {"r²SCAN": {"highest_filled": {"eV": -0.1, "share_near_the_defect": 0.37}, "lowest_empty": {"eV": 0.2, "share_near_the_defect": 0.58}}, "HSE06": {"highest_filled": {"eV": -0.03, "share_near_the_defect": 0.45}, "lowest_empty": {"eV": 0.35, "share_near_the_defect": 0.64}}}, "top_over_its_two_ends_eV": {"r²SCAN": [1.69, 0.96]}, "top_over_the_lowest_form_eV": {"r²SCAN": 1.69}}], "lowest_route_along_[1-10]": {"hops_in_a_repeat": 2, "repeat_A": {"[1-10]": 1.92, "[11-2]": 3.33}, "highest_hop": 1, "migration_barrier_eV": {"r²SCAN": 1.69, "HSE06": 1.87, "DD-PBE0": 1.71, "PBEsol": 1.5}}, "lowest_route_along_[11-2]": {"hops_in_a_repeat": 2, "repeat_A": {"[1-10]": 1.92, "[11-2]": 3.33}, "highest_hop": 1, "migration_barrier_eV": {"r²SCAN": 1.69, "HSE06": 1.87, "DD-PBE0": 1.71, "PBEsol": 1.5}}}], "result": {"in the perfect crystal": {"migration_barrier_eV": {"r²SCAN": 1.32, "HSE06": 1.38, "DD-PBE0": 1.31, "PBEsol": 1.25}}, "along [1-10]": {"migration_barrier_eV": {"r²SCAN": 1.69, "HSE06": 1.87, "DD-PBE0": 1.71, "PBEsol": 1.5}}, "along [11-2]": {"migration_barrier_eV": {"r²SCAN": 1.69, "HSE06": 1.87, "DD-PBE0": 1.71, "PBEsol": 1.5}}, "easiest_direction_less_the_perfect_crystal_eV": {"r²SCAN": 0.37, "HSE06": 0.5, "DD-PBE0": 0.41, "PBEsol": 0.24}, "agreement": "The methods agree on the sign. In r²SCAN, HSE06, DD-PBE0 and PBEsol the migration barrier is higher along the boundary. They span 0.26 eV, or 52% of the largest. A charged cell gives no segregation energy, so this doesn't say whether the boundary carries more or less than the crystal. A barrier can be higher only because the defect is bound.", "log10_rates": {"about": "The common logarithm of (kT/h) exp(−E/kT), per second, with that migration barrier as E. The prefactor is assumed, and entropies and correlation are left out, so it may be off by a few powers of ten. It's for a defect that is already there.", "at_400_C": {"easiest direction": {"r²SCAN": 0.5, "HSE06": -0.9, "DD-PBE0": 0.3, "PBEsol": 1.9, "spread": 2.8}, "perfect crystal": {"r²SCAN": 3.3, "HSE06": 2.8, "DD-PBE0": 3.3, "PBEsol": 3.8, "spread": 1.0}}, "at_1000_C": {"easiest direction": {"r²SCAN": 6.7, "HSE06": 6.0, "DD-PBE0": 6.7, "PBEsol": 7.5, "spread": 1.5}, "perfect crystal": {"r²SCAN": 8.2, "HSE06": 8.0, "DD-PBE0": 8.2, "PBEsol": 8.5, "spread": 0.5}}}}, "structures": {"of": "Ga as an interstitial, or on a site beside an interstitial Si atom, at the boundary, relaxed in r²SCAN", "cell_A": [[11.549, 0.0, 0.0], [5.7745, 10.0017, 0.0], [0.0, 0.0, 31.4711]], "boundary_at_z_A": 15.74, "symbols": "Si Si Si Si Si Si Si Si Si Si Si Si Si Si Si Si Si Si Si Si Si Si Si Si Si Si Si Si Si Si Si Si Si Si Si Si Si Si Si Si Si Si Si Si Si Si Si Si Si Si Si Si Si Si Si Si Si Si Si Si Si Si Si Si Si Si Si Si Si Si Si Si Si Si Si Si Si Si Si Si Si Si Si Si Si Si Si Si Si Si Si Si Si Si Si Si Si Si Si Si Si Si Si Si Si Si Si Si Si Si Si Si Si Si Si Si Si Si Si Si Si Si Si Si Si Si Si Si Si Si Si Si Si Si Si Si Si Si Si Si Si Si Si Si Si Si Si Si Si Si Si Si Si Si Si Si Si Si Si Si Si Si Si Si Si Si Si Si Si Si Si Si Si Si Si Si Si Si Si Si Ga", "lowest_form_A": [[3.85, 1.11, 1.19], [1.92, 0.0, 1.98], [1.92, 0.0, 29.49], [3.85, 1.11, 30.28], [5.77, 4.44, 1.19], [3.85, 3.33, 1.98], [3.85, 3.33, 29.49], [5.77, 4.44, 30.28], [7.7, 7.78, 1.19], [5.77, 6.67, 1.98], [5.77, 6.67, 29.49], [7.7, 7.78, 30.28], [7.7, 1.11, 1.19], [5.77, 0.0, 1.98], [5.77, 0.0, 29.49], [7.7, 1.11, 30.28], [9.62, 4.44, 1.19], [7.7, 3.33, 1.98], [7.7, 3.33, 29.49], [9.62, 4.44, 30.28], [11.55, 7.78, 1.19], [9.62, 6.67, 1.98], [9.62, 6.67, 29.49], [11.55, 7.78, 30.28], [11.55, 1.11, 1.19], [9.62, 0.0, 1.98], [9.62, 0.0, 29.49], [11.55, 1.11, 30.28], [13.47, 4.44, 1.19], [11.55, 3.33, 1.98], [11.55, 3.33, 29.49], [13.47, 4.44, 30.28], [15.4, 7.78, 1.19], [13.47, 6.67, 1.98], [13.47, 6.67, 29.49], [15.4, 7.78, 30.28], [1.92, 0.0, 4.33], [1.92, 2.22, 5.11], [1.92, 2.22, 7.47], [3.85, 1.11, 8.25], [3.85, 1.11, 10.6], [1.92, 0.0, 11.38], [1.94, -0.01, 13.74], [1.99, 2.26, 14.52], [1.99, 2.26, 16.95], [1.94, -0.01, 17.73], [1.92, -0.0, 20.08], [3.85, 1.11, 20.86], [3.85, 1.11, 23.22], [1.92, 2.22, 24.0], [1.92, 2.22, 26.36], [1.92, 0.0, 27.14], [3.85, 3.33, 4.33], [3.85, 5.56, 5.11], [3.85, 5.56, 7.46], [5.78, 4.44, 8.23], [5.78, 4.44, 10.58], [3.86, 3.34, 11.37], [3.9, 3.36, 13.72], [3.84, 5.56, 14.55], [3.84, 5.56, 16.92], [3.9, 3.36, 17.75], [3.86, 3.34, 20.1], [5.77, 4.44, 20.9], [5.77, 4.44, 23.24], [3.85, 5.56, 24.01], [3.85, 5.56, 26.36], [3.85, 3.33, 27.14], [5.77, 6.67, 4.33], [5.77, 8.89, 5.11], [5.78, 8.89, 7.47], [7.7, 7.78, 8.25], [7.7, 7.78, 10.6], [5.78, 6.66, 11.37], [5.77, 6.61, 13.72], [5.77, 8.82, 14.52], [5.77, 8.82, 16.95], [5.77, 6.61, 17.75], [5.77, 6.66, 20.1], [7.7, 7.78, 20.87], [7.7, 7.78, 23.22], [5.77, 8.89, 24.0], [5.77, 8.89, 26.36], [5.77, 6.67, 27.14], [5.77, -0.0, 4.33], [5.77, 2.22, 5.11], [5.77, 2.22, 7.46], [7.7, 1.11, 8.25], [7.7, 1.11, 10.6], [5.78, -0.0, 11.39], [5.78, 0.0, 13.75], [5.78, 2.22, 14.55], [5.77, 2.22, 16.92], [5.77, 0.0, 17.72], [5.77, -0.0, 20.08], [7.7, 1.11, 20.86], [7.7, 1.11, 23.22], [5.77, 2.22, 24.01], [5.77, 2.22, 26.36], [5.77, -0.0, 27.14], [7.7, 3.33, 4.33], [7.7, 5.56, 5.11], [7.7, 5.56, 7.46], [9.63, 4.44, 8.25], [9.62, 4.45, 10.61], [7.69, 3.34, 11.37], [7.65, 3.36, 13.72], [7.7, 5.56, 14.55], [7.7, 5.56, 16.92], [7.65, 3.36, 17.75], [7.69, 3.34, 20.1], [9.62, 4.45, 20.86], [9.62, 4.44, 23.22], [7.7, 5.56, 24.01], [7.7, 5.56, 26.36], [7.7, 3.33, 27.14], [9.62, 6.67, 4.33], [9.62, 8.89, 5.11], [9.62, 8.89, 7.47], [11.55, 7.78, 8.25], [11.55, 7.78, 10.61], [9.63, 6.67, 11.39], [9.62, 6.67, 13.75], [9.64, 8.88, 14.55], [9.64, 8.88, 16.92], [9.62, 6.67, 17.72], [9.62, 6.67, 20.08], [11.55, 7.78, 20.86], [11.55, 7.78, 23.22], [9.62, 8.89, 24.0], [9.62, 8.89, 26.36], [9.62, 6.67, 27.14], [9.62, 0.0, 4.33], [9.62, 2.22, 5.11], [9.62, 2.22, 7.47], [11.55, 1.11, 8.25], [11.55, 1.11, 10.61], [9.62, 0.0, 11.39], [9.6, -0.01, 13.74], [9.56, 2.26, 14.52], [9.56, 2.26, 16.95], [9.6, -0.01, 17.73], [9.62, 0.0, 20.08], [11.55, 1.11, 20.86], [11.55, 1.11, 23.22], [9.62, 2.22, 24.0], [9.62, 2.22, 26.36], [9.62, 0.0, 27.14], [11.55, 3.33, 4.33], [11.55, 5.56, 5.11], [11.55, 5.56, 7.47], [13.47, 4.45, 8.25], [13.47, 4.45, 10.6], [11.55, 3.33, 11.39], [11.55, 3.36, 13.74], [11.55, 5.57, 14.55], [11.55, 5.57, 16.92], [11.55, 3.36, 17.73], [11.55, 3.33, 20.08], [13.47, 4.45, 20.86], [13.47, 4.44, 23.22], [11.55, 5.56, 24.0], [11.55, 5.56, 26.36], [11.55, 3.33, 27.14], [13.47, 6.67, 4.33], [13.47, 8.89, 5.11], [13.47, 8.89, 7.47], [15.4, 7.78, 8.25], [15.4, 7.78, 10.6], [13.47, 6.67, 11.39], [13.47, 6.67, 13.75], [13.46, 8.88, 14.55], [13.46, 8.88, 16.92], [13.47, 6.67, 17.72], [13.47, 6.67, 20.08], [15.4, 7.78, 20.87], [15.4, 7.78, 23.22], [13.47, 8.89, 24.0], [13.47, 8.89, 26.36], [13.47, 6.67, 27.14], [11.55, 1.11, 15.74]], "top_of_the_easiest_route_A": [[3.85, 1.11, 1.19], [1.92, 0.0, 1.98], [1.92, 0.0, 29.49], [3.85, 1.11, 30.28], [5.77, 4.44, 1.19], [3.85, 3.33, 1.98], [3.85, 3.33, 29.49], [5.77, 4.44, 30.28], [7.7, 7.78, 1.19], [5.77, 6.67, 1.98], [5.77, 6.67, 29.49], [7.7, 7.78, 30.28], [7.7, 1.11, 1.19], [5.77, 0.0, 1.98], [5.77, 0.0, 29.49], [7.7, 1.11, 30.28], [9.62, 4.44, 1.19], [7.7, 3.33, 1.98], [7.7, 3.33, 29.49], [9.62, 4.44, 30.28], [11.55, 7.78, 1.19], [9.62, 6.67, 1.98], [9.62, 6.67, 29.49], [11.55, 7.78, 30.28], [11.55, 1.11, 1.19], [9.62, 0.0, 1.98], [9.62, 0.0, 29.49], [11.55, 1.11, 30.28], [13.47, 4.44, 1.19], [11.55, 3.33, 1.98], [11.55, 3.33, 29.49], [13.47, 4.44, 30.28], [15.4, 7.78, 1.19], [13.47, 6.67, 1.98], [13.47, 6.67, 29.49], [15.4, 7.78, 30.28], [1.93, 0.0, 4.33], [1.93, 2.22, 5.11], [1.94, 2.23, 7.47], [3.86, 1.12, 8.25], [3.87, 1.12, 10.61], [1.94, 0.0, 11.4], [1.96, 0.03, 13.75], [2.11, 2.27, 14.51], [1.9, 2.21, 16.89], [1.92, -0.0, 17.71], [1.92, -0.0, 20.07], [3.84, 1.11, 20.86], [3.84, 1.1, 23.22], [1.92, 2.21, 24.01], [1.92, 2.22, 26.36], [1.92, -0.0, 27.14], [3.86, 3.34, 4.33], [3.86, 5.56, 5.1], [3.87, 5.57, 7.45], [5.79, 4.46, 8.23], [5.79, 4.47, 10.58], [3.88, 3.35, 11.37], [3.98, 3.39, 13.72], [3.87, 5.58, 14.56], [3.84, 5.55, 16.93], [3.83, 3.33, 17.72], [3.83, 3.33, 20.08], [5.74, 4.44, 20.88], [5.76, 4.44, 23.24], [3.83, 5.54, 24.02], [3.84, 5.55, 26.37], [3.84, 3.33, 27.14], [5.78, 6.67, 4.33], [5.78, 8.9, 5.11], [5.78, 8.9, 7.47], [7.71, 7.79, 8.25], [7.71, 7.79, 10.61], [5.79, 6.68, 11.4], [5.79, 6.7, 13.75], [5.79, 8.94, 14.58], [5.76, 8.89, 16.95], [5.76, 6.66, 17.73], [5.76, 6.66, 20.09], [7.69, 7.78, 20.86], [7.69, 7.77, 23.22], [5.77, 8.88, 24.0], [5.77, 8.89, 26.36], [5.77, 6.66, 27.14], [5.78, 0.0, 4.33], [5.78, 2.23, 5.11], [5.78, 2.23, 7.47], [7.71, 1.12, 8.25], [7.7, 1.12, 10.6], [5.78, 0.0, 11.4], [5.78, -0.0, 13.75], [5.83, 2.22, 14.56], [5.76, 2.22, 16.93], [5.77, -0.0, 17.72], [5.76, -0.01, 20.08], [7.68, 1.1, 20.87], [7.69, 1.1, 23.23], [5.76, 2.22, 24.01], [5.77, 2.22, 26.36], [5.77, -0.0, 27.14], [7.71, 3.34, 4.33], [7.71, 5.56, 5.11], [7.72, 5.57, 7.46], [9.64, 4.45, 8.24], [9.65, 4.46, 10.6], [7.72, 3.35, 11.35], [7.67, 3.46, 13.68], [7.7, 5.61, 14.58], [7.69, 5.57, 16.95], [7.63, 3.37, 17.78], [7.67, 3.34, 20.12], [9.61, 4.44, 20.86], [9.62, 4.44, 23.22], [7.69, 5.55, 24.0], [7.69, 5.55, 26.36], [7.7, 3.33, 27.14], [9.63, 6.67, 4.33], [9.63, 8.9, 5.11], [9.64, 8.9, 7.47], [11.56, 7.78, 8.25], [11.56, 7.78, 10.61], [9.63, 6.68, 11.4], [9.64, 6.67, 13.75], [9.64, 8.89, 14.56], [9.62, 8.89, 16.93], [9.62, 6.67, 17.73], [9.61, 6.66, 20.08], [11.54, 7.77, 20.86], [11.54, 7.77, 23.22], [9.62, 8.88, 24.0], [9.62, 8.89, 26.36], [9.62, 6.66, 27.14], [9.63, 0.0, 4.33], [9.63, 2.23, 5.11], [9.64, 2.23, 7.47], [11.56, 1.11, 8.26], [11.57, 1.11, 10.61], [9.62, 0.02, 11.39], [9.55, -0.12, 13.74], [8.6, 1.75, 14.89], [9.51, 2.15, 17.07], [9.6, -0.07, 17.79], [9.6, -0.04, 20.13], [11.54, 1.09, 20.86], [11.54, 1.1, 23.22], [9.62, 2.22, 24.0], [9.62, 2.22, 26.36], [9.62, -0.0, 27.14], [11.56, 3.34, 4.33], [11.56, 5.56, 5.11], [11.57, 5.56, 7.46], [13.5, 4.46, 8.23], [13.51, 4.46, 10.57], [11.59, 3.34, 11.34], [11.8, 3.45, 13.65], [11.54, 5.56, 14.58], [11.53, 5.54, 16.94], [11.52, 3.32, 17.7], [11.53, 3.31, 20.07], [13.45, 4.43, 20.86], [13.46, 4.43, 23.22], [11.54, 5.55, 24.0], [11.54, 5.55, 26.36], [11.54, 3.33, 27.14], [13.48, 6.67, 4.33], [13.48, 8.9, 5.11], [13.48, 8.9, 7.47], [15.41, 7.79, 8.26], [15.4, 7.79, 10.62], [13.48, 6.67, 11.4], [13.46, 6.62, 13.75], [13.42, 8.81, 14.57], [13.46, 8.86, 16.94], [13.46, 6.64, 17.73], [13.46, 6.65, 20.08], [15.38, 7.75, 20.89], [15.39, 7.76, 23.24], [13.46, 8.88, 24.01], [13.47, 8.89, 26.36], [13.47, 6.66, 27.14], [11.06, 1.65, 15.04]]}, "run_times": ["search for forms and paths on the learned potential PET-MAD (181 atoms): 2,092 s on 16 vCPUs (AMD EPYC 9755).", "r²SCAN relaxations of forms, paths and saddles in the DFT code, 31 runs (181 atoms): 9 to 35 s each on one H100.", "search for forms and paths on the learned potential PET-MAD, 11 runs (181 to 217 atoms): 1 to 2,448 s each on 8 vCPUs (AMD EPYC 9755).", "r²SCAN single point, with a search for lower electronic states, in the DFT code, 4 runs (180 to 181 atoms): 499 to 1,013 s each on 8 vCPUs (AMD EPYC 9755).", "HSE06 stresses of the perfect crystal, for its lattice, in the DFT code (2 atoms): 7 s on 16 vCPUs (AMD EPYC).", "HSE06 single point, with a search for lower electronic states, in the DFT code, 6 runs (180 to 217 atoms): 21 to 27 s each on one H100.", "r²SCAN electronic permittivity of the perfect crystal (2 atoms): 3 s on 16 vCPUs (AMD EPYC).", "DD-PBE0 stresses of the perfect crystal, for its lattice, in the DFT code (2 atoms): 12 s on 16 vCPUs (AMD EPYC).", "DD-PBE0 single point, with a search for lower electronic states, in the DFT code, 5 runs (180 to 217 atoms): 22 to 28 s each on one H100.", "PBEsol stresses of the perfect crystal, for its lattice, in the DFT code (2 atoms): 3 s on 16 vCPUs (AMD EPYC).", "PBEsol single point, with a search for lower electronic states, in the DFT code, 6 runs (180 to 217 atoms): 182 to 713 s each on 8 vCPUs (AMD EPYC, AMD EPYC 9755, Intel Xeon).", "r²SCAN band edges of the perfect crystal (2 atoms): 3 s on 16 vCPUs (AMD EPYC).", "HSE06 band edges of the perfect crystal (2 atoms): 5 s on 16 vCPUs (AMD EPYC).", "DD-PBE0 band edges of the perfect crystal (2 atoms): 5 s on 16 vCPUs (AMD EPYC).", "PBEsol band edges of the perfect crystal (2 atoms): 3 s on 16 vCPUs (AMD EPYC).", "r²SCAN relaxations of forms, paths and saddles in the DFT code, 18 runs (217 atoms): 114 to 1,086 s each on 8 vCPUs (AMD EPYC 9755, AMD EPYC 9845).", "r²SCAN single point, with a search for lower electronic states, in the DFT code, 2 runs (217 atoms): 16 to 18 s each on one H100.", "r²SCAN single point, with a search for lower electronic states, in the DFT code (216 atoms): 17 s on one H200.", "DD-PBE0 single point, with a search for lower electronic states, in the DFT code (216 atoms): 28 s on one H200."]}